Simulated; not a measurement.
{"fragment": "CH3CH(CH)CH3", "formula": "C4H8", "face": "NiAl(110)", "about": "Part of a network of reactions for the thermal atomic layer deposition of NiAl on itself. The slab was cut from the crystal at rev-vdW-DF2's lattice (a = 2.881 Å), and is 6.2 Å thick, with its lowest 50% of atoms held and Al and Ni outermost. In rev-vdW-DF2 it had the lowest surface energy of 8 endings of 5 low-index faces that aren't polar, each in its smallest cell, at chemical potentials midway between those of the film's equilibria with its two neighbouring solids. In rev-vdW-DF2's tests of this slab with Cl, CO and an adatom, a finer k-mesh than the energies' moved an energy of adsorption by up to 0.02 eV (1.2%), a wider cell (where the site was the same) by 0.01 eV (1.1%), and more held layers by 0.04 eV (2.9%), where the percentages are of those energies' mean size.", "method": "Plane-wave PAW DFT. rev-vdW-DF2 made the structures and vibrations, from starts that learned potentials proposed, and r²SCAN+rVV10, optB88-vdW and RPBE are single points on those structures. optB88-vdW is close kin to rev-vdW-DF2, so their agreement shows little, and RPBE has no dispersion, so it binds large fragments too weakly. A star marks what is adsorbed. Each fragment is alone in its cell on a clean face, where a film that grows is crowded and rough. Energies are electronic, with no zero-point energy unless they say so. The slab is Al32Ni32, with its lowest 32 atoms held, in a cell of 0.94 nm² by 25 Å, with a dipole correction. Its k-mesh is 2×2 shifted for structures and 3×3 for energies, which are extrapolated from a Gaussian smearing of 0.2 eV. Each energy had a search for lower electronic states. rev-vdW-DF2's also tested for a magnet, and the other methods have spin only where it found one. Free molecules and solids were relaxed in rev-vdW-DF2 too, in cells and meshes of their own, and each method has one cutoff for them and the slab. Atoms count as bonded within 1.22 times the sum of their covalent radii plus 0.1 Å, and hollows of different stacking aren't told apart. Wavenumbers are with the slab held still, so by the reduced mass the stretch of a bond to one of its atoms is too low, by up to about half where that atom is much the lighter.", "search": "The learned potential PET-MAD relaxed 112 starts, which were made by docking it at random sites. It then tried 64 changes to the lowest. Another learned potential relaxed 144 more starts. DFT relaxed 5 of the proposed structures.", "known_errors": ["Against 9 binding energies of H, O and small molecules on Ru, Rh and Ir, derived from measurements, the mean absolute error was 0.33 eV (29% of the mean size) in rev-vdW-DF2, 0.49 (43%) in r²SCAN+rVV10, 0.33 (29%) in optB88-vdW and 0.29 (25%) in RPBE. In rev-vdW-DF2, all of them were too strong. RPBE's error is mostly that of NH₃ and two alkanes, which it binds too weakly or not at all. In rev-vdW-DF2, 7 differences between them of over 0.2 eV (0.61 on average) were 25% off, and 100% had the right sign. So rev-vdW-DF2 missed our pass mark (0.2 eV and 25%, with differences under 50% off and 85% right in sign). Trends between faces are barely tested. No measured case had a halogen, a precursor or a large ligand, or was on Mo or a compound.", "A random 75 early fragments were searched again, about three times as hard and from another seed. In rev-vdW-DF2 that found a state over 0.1 eV lower (3% of a mean formation energy) in 6 of them, by at most 0.8 eV. The larger ones among them had had about 50 to 65 starts on PET-MAD, where later ones have 112."], "first_starts_that_became_something_else_on_PET-MAD": {"cyclo[CH(CH3)CH2CH2]*": 4, "CH3C(CH2)CH3*": 3}, "formation_energy_eV": {"reaction": "4 CH4(g) → CH3CH(CH)CH3* + 4 H2(g)", "rev-vdW-DF2": 3.16, "r²SCAN+rVV10": 3.4, "optB88-vdW": 3.15, "RPBE": 4.47, "range": "1.32 eV, 37% of their mean size (0.25 eV without RPBE)", "signs": "agree"}, "in_rev-vdW-DF2": {"bonded": "C to 1 Al and 2 Ni; H to 1 Ni", "bonds_to_the_slab_Å": {"C1–Ni(s)": [2.0, 2.19], "C1–Al(s)": [2.02], "H2–Ni(s)": [1.75]}, "own_bonds_Å": {"C1–H2": 1.16, "C1–C3": 1.54, "C3–C5": 1.54, "C3–C9": 1.53}, "bader_charge_e": -0.88, "bader_charges_e": {"C1": -0.89, "C3": 0.1, "C5": 0.02, "C9": 0.02}, "work_function_eV": {"clean": 4.89, "with_it": 4.49}, "d_band_centre_of_the_bonded_atoms_when_clean_eV": -1.53, "largest_move_of_a_slab_atom_Å": 0.17, "wavenumbers_cm-1": "60 67 70 191 223 237 239 305 402 437 551 650 816 899 923 930 1056 1072 1129 1259 1276 1339 1360 1416 1426 1430 1444 1451 2291 2882 2921 2925 2984 2991 3001 3003", "poses_and_their_eV_above_it_on_the_structures_mesh": [["C to 1 Al and 2 Ni; H to 1 Ni", 0.0], ["C to 2 Al and 1 Ni; H to 1 Al", 0.02]], "structure_Å": "C1 0.00 0.00 1.31; H2 -1.03 -0.48 1.57; C3 0.48 0.35 2.73; H4 1.49 0.80 2.64; C5 0.61 -0.93 3.57; H6 1.32 -1.64 3.12; H7 0.97 -0.69 4.59; H8 -0.36 -1.43 3.67; C9 -0.44 1.36 3.43; H10 -0.09 1.56 4.45; H11 -0.47 2.31 2.87; H12 -1.47 0.96 3.49; Al(s) 1.22 -1.00 0.05; Ni(s) 0.15 1.41 -0.10; Ni(s) -1.42 -0.90 -0.09"}, "run_times": ["a search for a fragment's poses with the learned potential PET-MAD (76 atoms): 411 s on 16 vCPUs (AMD EPYC).", "relaxations with a learned potential, and not DFT (76 atoms): 14 s on one shared H100.", "rev-vdW-DF2 relaxation of a slab, 6 runs (64 to 76 atoms): 23 to 202 s each on 16 vCPUs (AMD EPYC, Intel Xeon).", "rev-vdW-DF2 single point on a slab, with a search for lower electronic states, 4 runs (64 to 76 atoms): 12 to 258 s each on 16 vCPUs (AMD EPYC, Intel Xeon).", "r²SCAN+rVV10 single point on a slab, with a search for lower electronic states, 2 runs (64 to 76 atoms): 68 to 124 s each on 16 vCPUs (AMD EPYC).", "optB88-vdW single point on a slab, with a search for lower electronic states, 2 runs (64 to 76 atoms): 25 to 49 s each on 16 vCPUs (AMD EPYC).", "RPBE single point on a slab, with a search for lower electronic states, 2 runs (64 to 76 atoms): 17 to 31 s each on 16 vCPUs (AMD EPYC).", "rev-vdW-DF2 force constants of an adsorbate by finite differences in the DFT code, 2 runs (76 atoms): 468 to 521 s each on 16 vCPUs (AMD EPYC)."]}